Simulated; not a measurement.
{"formula": "Ag2ZnF5", "space_group": "Cc", "property": "surface energy and band edges", "of": {"face": "(0 0 1)", "terminations": ["F, with Ag at 0.14 Å beneath it as cut", "F, with Ag at 0.43 Å beneath it as cut"]}, "method": {"name": "r²SCAN on a slab, with HSE06 for the band edges that are marked so", "program": "dft", "known_error": "Magnets with a gap are untested, and on ten faces of other crystals ionisation energies were on average 0.8 eV too low in r²SCAN and 0.4 eV off in HSE06, and up to 1.7 and 1.1 too low."}, "notes": ["The slab was started in the crystal's magnetic order, and no other was tried at the face.", "The band edges given are the crystal's own.", "The surface stress is rough: in our test on one face of a metal, it went from 0.8 to 1.9 N/m with the mesh and the thickness.", "The moments are sizes, for each element's outermost atoms, however deep those lie. Each is within a sphere whose radius is about 0.4 of its atom's shortest bond, so a change in that bond at the face changes the value by that alone.", "The cut breaks 9.2 Ag–F (2.18 to 2.40 Å) and 3.1 Zn–F (2.02 Å) bonds per nm², besides 3.1 Ag–F (2.59 Å) contacts, for the two new faces together.", "The slab's two sides differ, so its energy and stress are their means, and any pair of numbers is in the order of the terminations.", "The slab's atoms weren't shaken in DFT, so any distortion that orders the orbitals at the face may have been missed. In our tests with a U on six faces whose ions have a choice of orbitals, shaking lowered two surface energies, by 12 and 23%.", "The slab is bare and stoichiometric. A learned potential (PET-OMat) chose its cut and starting positions, from which r²SCAN relaxed it, with its middle held. A reconstruction may have been missed.", "The remaining notes are on the crystal's structure and ground state.", "r²SCAN can choose the wrong magnetic order, or give one to a crystal that really has none."], "caution": "Some of these results are doubtful; see the notes after them.", "values": {"mean_surface_energy_J_per_m2": 0.41, "ionisation_energy_eV": [7.29, 6.75], "electron_affinity_eV": [6.99, 6.46], "ionisation_energy_hse06_eV": [8.16, 6.98], "electron_affinity_hse06_eV": [7.43, 6.25], "work_function_eV": [7.16, 6.62], "mean_tensile_surface_stress_averaged_over_directions_N_per_m": 0.5, "outer_atoms_move_out_from_slab_middle_A": [{"F": 0.21}, {"F": -0.95}], "moment_within_spheres_of_topmost_atoms_μB": [{"Ag": 0.11}, {"Ag": 0.46}], "their_moment_within_spheres_in_the_crystal_μB": [{"Ag": 0.28}, {"Ag": 0.32}]}, "structure": {"cell": {"a": 11.862, "b": 5.494, "c": 7.433, "beta": 116.28}, "sites": [["Ag", "4a", 0, 0.0047, 0], ["Ag", "4a", 0.18, 0.4784, 0.8236], ["Zn", "4a", 0.3155, 0.0116, 0.1145], ["F", "4a", 0.1269, 0.1952, 0.4358], ["F", "4a", 0.1946, 0.2744, 0.0996], ["F", "4a", 0.2946, 0.131, 0.845], ["F", "4a", 0.3782, 0.3048, 0.5863], ["F", "4a", 0.4706, 0.2189, 0.2335]], "relaxed_in": "r²SCAN", "starting_structure": "a calculated one from the Alexandria database", "slab": {"atoms": 48, "thickness_A": 20.0, "surface_cell": {"a": 5.49, "b": 6.54, "gamma": 114.9}}}, "ground_state": {"method": "r²SCAN", "program": "dft", "energy_above_hull_meV_per_atom": 39, "magnetic_order": "ferromagnetic", "kind_of_order_is_decided_in_this_method": false}, "notes_on_the_results": {"notes": ["Relaxing forms new Ag–F bonds of 2.24 Å in place of severed ones.", "It moves F atoms by up to 1.1 Å, so the values are of a face that has rearranged, and may no longer end as it was cut.", "The slab has no gap. That may be because its faces have states of their own or charge passes between them, but also because its d or f electrons have filled other orbitals than in the crystal, so all its values are doubtful.", "HSE06 was run on a mesh that is coarse for a slab with no gap, so its band edges are less sure.", "HSE06 changes the step in potential across the face by 0.5 eV, far more than usual, so its band edges are less sure.", "Another cut of this face gives 0.4 J/m², as the mean of its two sides.", "The remaining notes are on the crystal's structure and ground state.", "The magnetic order is undecided, since the lowest states are too close to rank with confidence.", "Without a U, the gap in r²SCAN of a compound with moments on an open d shell can be several times too narrow."]}, "run_times": {"this_property": ["The learned potential PET-OMat, first guess at the structure, which DFT may not use (16 atoms): 12 s on 4 vCPUs (AMD EPYC).", "The learned potential PET-OMat, screening and relaxations of candidate slabs, 3 runs (at most 96 atoms): from 73 s (1 face) to 12 min (15 faces) on 16 vCPUs, summing to 14 min.", "r²SCAN single point, 38 runs (spin-polarised): from 24 s (32 atoms, 12 k-points, cell with vacuum) to 14 min (96 atoms, 40 k-points, cell with vacuum) on 16 vCPUs (AMD EPYC), summing to 2.5 h.", "r²SCAN relaxation in a fixed cell, 18 runs (spin-polarised, cell with vacuum): from 41 s (32 atoms, 15 k-points, 6 steps) to 22 min (96 atoms, 21 k-points, 13 steps) on 16 vCPUs (AMD EPYC), summing to 86 min.", "HSE06 single point with band energies, 2 runs (16 atoms, 36 k-points, bands at 6 k-points, spin-polarised): 64 to 78 s each on 16 vCPUs (AMD EPYC).", "PBEsol+U single point, 2 runs (16 atoms, 12 k-points, spin-polarised): 14 to 15 s each on 4 vCPUs (AMD EPYC).", "PBEsol+U search for the lowest filling of the orbitals (16 atoms, 12 k-points, spin-polarised, light settings): 18 s on 4 vCPUs (AMD EPYC).", "HSE06 single point with band energies (16 atoms, 36 k-points, bands at 16 k-points, spin-polarised): 1.8 min on 16 vCPUs (AMD EPYC).", "r²SCAN single point with band energies (16 atoms, 36 k-points, bands at 1 k-point, spin-polarised): 23 s on 4 vCPUs (AMD EPYC).", "r²SCAN single point with band energies, 3 runs (spin-polarised): from 14 s (16 atoms, 100 k-points, bands at 1 k-point) to 14 min (96 atoms, 40 k-points, bands at 17 k-points, cell with vacuum) on 16 vCPUs (AMD EPYC), summing to 20 min.", "HSE06 single point, 4 runs (spin-polarised, cell with vacuum): from 3.4 min (32 atoms, 12 k-points) to 21 min (64 atoms, 8 k-points) on 16 vCPUs (AMD EPYC), summing to 33 min.", "Together these used 82 vCPU-hours.", "These runs were for 6 cuts of its faces together."]}}